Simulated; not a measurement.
{"material": "amorphous Nb₄₉Ta₃₁Zr₂₀ oxide", "family": "optical oxide films and glasses", "design": {"base": "Nb", "second": "Ta", "second_percent": 31, "third": "Zr", "third_percent": 20, "fourth": null, "fourth_percent": 0}, "nominal_atomic_percent": {"Nb": 14.41, "O": 70.59, "Ta": 9.12, "Zr": 5.88}, "method": "The learned potential PET-MAD-S 1.6 cooled 6 melts of about 102 atoms (starting temperature 4000 to 4500 K) at 88 to 98 K/ps, with its pressure corrected to DFT's, to 45% of their starting temperature, and then to 300 K in a few ps. r²SCAN+rVV10 then relaxed each glass's atoms and volume at 0 K. Springs kept the hot anions from pairing. So fast a quench leaves more disorder than a real glass has, and the composition may really crystallise or unmix. VASP then calculated the cells in r²SCAN+rVV10 at one k-point, without spin. A cell counts as relaxed if no force is over 0.15 eV/Å. A learned potential proposes how the ions follow a strain or a field, and directions in which it slides are pinned. That can leave one cell's modulus a fifth too high. The moduli are Voigt's averages, an upper bound. Neighbours are counted within 1.32 times the cation's usual distance to its three nearest anions, and their means are over the cations. The mean bond length averages each kind of bond's median. The formation energy is from the elements' crystals and molecules, whose runs had their own cutoff and k-meshes, with no correction. The electrons' responses are plain r²SCAN's. The spectrum is of independent electrons on a finer mesh, with the empty bands raised by HSE06's shift. Tauc's line is fitted where α is 30,000 to 200,000 per cm, and no gap is given where it ends well below the cells' lowest transitions. The index is at 633 nm, from ε∞ in a finite field, with that spectrum's dispersion.", "check_against_measurements": {"summary": "Against measurements on dense films and bulk glasses of oxides and oxynitrides, this method's mean error, and its root-mean-square error in a change, were: density 1% low and 5% (45 cases); Young's modulus 18% low and 21% (29 cases); index 1% high and 3% (34 cases); dielectric constant κ 3% low and 37% (76 cases); Tauc gap 13% low and 23% (31 cases, and 1 with no value). Over amorphous materials of all sorts, they were 1% high and 2% for 50 bond lengths, and 1% high and 13% for 53 coordination numbers. No formation energy or thermal conductivity was compared.", "properties": {"density": {"bar": "met", "least_change_taken_as_resolved": "12%"}, "Young's modulus": {"bar": "missed, with an error in a change of 21% (23% among films), against a bar of 11% and 64% for predicting no change", "least_change_taken_as_resolved": "26%"}, "refractive index": {"bar": "missed, with an error in a change of 4.1% among films, against a bar of 3.5% and 19% for predicting no change", "least_change_taken_as_resolved": "7%"}, "dielectric constant κ": {"bar": "missed, with an error in a change of 37% (45% among films), against a bar of 15% and 90% for predicting no change", "least_change_taken_as_resolved": "57%"}, "Tauc gap": {"bar": "missed, with an error in a change of 23%, against a bar of 9% and 39% for predicting no change", "least_change_taken_as_resolved": "26%"}, "mean bond length": {"bar": "missed, with an error in a change of 2.7% among films, against a bar of 2% and 22% for predicting no change", "least_change_taken_as_resolved": "4%"}, "mean coordination number": {"bar": "missed, with an error in a change of 13% (15% among films), against a bar of 10% and 69% for predicting no change", "least_change_taken_as_resolved": "17%"}}}, "density_g_per_cm3": {"mean": 5.514, "standard_error": 0.129, "cells": 6}, "youngs_modulus_gpa": {"mean": 81.048, "standard_error": 6.76, "cells": 6}, "refractive_index": {"mean": 2.122, "standard_error": 0.032, "cells": 4}, "static_dielectric_constant": {"mean": 19.778, "standard_error": 1.548, "cells": 4}, "tauc_gap_ev": {"mean": 4.27, "standard_error": 0.038, "cells": 4}, "mean_coordination": {"mean": 5.856, "standard_error": 0.051, "cells": 6}, "mean_bond_length_angstrom": {"mean": 2.003, "standard_error": 0.005, "cells": 6}, "formation_energy_ev_per_atom": {"mean": -3.037, "standard_error": 0.005, "cells": 6}, "reuss_lower_bound_on_youngs_modulus_gpa": 70.486, "neighbours": {"Nb": {"O": {"number": 5.659, "median_distance_angstrom": 1.961}}, "O": {"Nb": {"number": 1.153, "median_distance_angstrom": 1.961}, "Ta": {"number": 0.741, "median_distance_angstrom": 1.967}, "Zr": {"number": 0.546, "median_distance_angstrom": 2.138}}, "Ta": {"O": {"number": 5.714, "median_distance_angstrom": 1.967}}, "Zr": {"O": {"number": 6.556, "median_distance_angstrom": 2.138}}}, "spectrum": {"note": "Near and below the gap it includes the defect states that so fast a quench leaves.", "photon_energy_ev": [3.3, 3.8, 4.3, 4.8, 5.3, 5.8, 6.3, 6.8, 7.3], "epsilon_2": [0.0, 0.0, 0.05, 0.662, 2.211, 4.086, 5.307, 5.618, 5.238]}, "notes_on_the_results": {"remarks": ["HSE06's highest filled and lowest empty levels at Γ, which may be a defect's, lie 4.15, 4.16, 4.21, 3.90 eV apart in the cells. It puts the six levels on each side of the gap 1.07 eV further apart, on average, than r²SCAN does.", "Tauc's line is fitted to the cells' mean r²SCAN spectrum of independent electrons, raised by that much, where α is 30,000 to 200,000 cm⁻¹. α first reaches 10,000 cm⁻¹ at 4.45 eV and 100,000 cm⁻¹ at 5.00 eV.", "The cells' own indices are 2.080, 2.054, 2.169, 2.183, and those cells' mean density is 5.419 g/cm³."]}, "run_times": ["melt and quench on the learned potential PET-MAD-S 1.6 (with VASP's single points, to correct its pressure), 6 runs (102 atoms): 4,000 to 9,154 s each on 4 vCPUs (AMD EPYC, Intel Xeon).", "r²SCAN+rVV10 relaxation in VASP, 6 runs (102 atoms): 447 to 1,849 s each on 16 vCPUs (AMD EPYC, Intel Xeon).", "r²SCAN response to a field in VASP, 4 runs (102 atoms): 3,177 to 4,933 s each on 16 vCPUs (AMD EPYC, Intel Xeon).", "r²SCAN response to a field in VASP (again, by damped steps, as the Born charges had missed their sum rule), 2 runs (102 atoms): 4,996 to 6,195 s each on 16 vCPUs (AMD EPYC, Intel Xeon).", "r²SCAN+rVV10 force constants in VASP, 4 runs (102 atoms): 819 to 1,054 s each on 16 vCPUs (AMD EPYC).", "r²SCAN+rVV10 elastic constants in VASP, 6 runs (102 atoms): 1,000 to 3,512 s each on 16 vCPUs (AMD EPYC, Intel Xeon).", "HSE06 levels in VASP, 4 runs (102 atoms): 278 to 356 s each on 16 vCPUs (AMD EPYC, Intel Xeon).", "r²SCAN optical spectrum in VASP, 4 runs (102 atoms): 641 to 1,116 s each on 16 vCPUs (AMD EPYC, Intel Xeon)."]}